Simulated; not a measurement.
{"formula": "Cu2Au3", "space_group": "I4/mmm", "property": "Mössbauer parameters", "of": {"nucleus": "197Au"}, "method": {"name": "r²SCAN", "program": "dft", "known_error": "Those of linear gold(I) were 11 to 38% too small, and those of square-planar gold(III) up to 1.9 mm/s off, most of all where the measured one is near zero."}, "notes": ["Spin–orbit coupling is left out, which can move the gradients at and beside Au. In our tests it moved some heavy elements' by next to nothing, and Bi's in Bi₂Se₃ by over half."], "caution": "Some of these results are doubtful; see the notes after them.", "structure": {"cell": {"a": 2.869, "c": 18.397}, "sites": [["Cu", "4e", 0, 0, 0.404], ["Au", "2a", 0, 0, 0], ["Au", "4e", 0, 0, 0.1909]], "relaxed_in": "r²SCAN", "starting_structure": "a calculated one from the Alexandria database"}, "values": {"sites": {"Au1": {"isomer_shift_mm_per_s": null, "quadrupole_splitting_mm_per_s": 0.72, "Vzz_1e21_V_per_m2": 6.77, "asymmetry": 0, "Vzz_axis": "along c"}, "Au2": {"isomer_shift_mm_per_s": null, "quadrupole_splitting_mm_per_s": 0.38, "Vzz_1e21_V_per_m2": 3.58, "asymmetry": 0, "Vzz_axis": "along c"}}}, "ground_state": {"method": "r²SCAN", "program": "dft", "energy_above_hull_meV_per_atom": 0, "magnetic_order": "none"}, "notes_on_the_results": {"notes": ["The parameters are for atoms at rest. Velocities are for the γ ray of 77.3 keV. The splitting has the sign of eQVzz, for the ground level's tabulated quadrupole moment Q of +547 mb (Stone, IAEA, INDC(NDS)-0833, 2021). A site's number counts its element's sites in the structure's order.", "At Au1 the isomer shift comes out as +1.48 mm/s.", "At Au2 the isomer shift comes out as +0.59 mm/s.", "At Au2, a coarser mesh of k-points changes the quadrupole splitting by 0.02 mm/s.", "By Löwdin's projections in the DFT code, Au1's d orbitals hold 9.76 electrons, and dxy + dx²−y² − (dxz + dyz)/2 − dz² is −0.01, with z along the axis of Vzz; Au2's d orbitals hold 9.77 electrons, and dxy + dx²−y² − (dxz + dyz)/2 − dz² is −0.01, with z along the axis of Vzz. These counts move charge from anions to cations, so they compare only between sites with like neighbours, and to about 0.03 electron. A positive imbalance makes Vzz more positive, but uneven p orbitals, which aren't counted, often outweigh it.", "The isomer shift is against a source in Pt, from the density at the nucleus by a straight line that is fitted to the measured shifts of 12 sites. It misses those by nearly a fifth of their range, so the shift isn't given as a value."]}, "run_times": {"this_property": ["r²SCAN single point with electric field gradients (5 atoms, 5,400 k-points): 1.8 min on 4 vCPUs (Intel Xeon).", "r²SCAN single point with electric field gradients on a coarser k-mesh as a check (5 atoms, 2,592 k-points): 42 s on 4 vCPUs (Intel Xeon).", "r²SCAN single point (5 atoms, 1,152 k-points): 14 s on 4 vCPUs (AMD EPYC).", "Together these used 11 vCPU-minutes."]}}